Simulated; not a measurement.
{"formula": "K2Os3NbO12", "space_group": "C2", "property": "refractive index and optical absorption", "method": {"name": "r²SCAN by independent particles, moved to HSE06's gap, without excitons, local fields, phonons or spin–orbit coupling", "program": "dft", "known_error": "Our tests don't cover a spectrum that fails its checks."}, "notes": ["The remaining notes are on the crystal's structure and ground state.", "The magnetic orders were compared without spin–orbit coupling, which is strong on Os, and can change which is lowest.", "r²SCAN can choose the wrong magnetic order, or give one to a crystal that really has none."], "caution": "Some of these results are doubtful; see the notes after them.", "values": {"refractive_index_at_589_nm": null, "onset_of_direct_absorption_at_1_per_μm_eV": null}, "structure": {"cell": {"a": 12.341, "b": 7.194, "c": 7.26, "beta": 124.25}, "sites": [["K", "4c", 0.109, 0, 0.3547], ["Os", "2a", 0, 0.4257, 0], ["Os", "4c", 0.2424, 0.1771, 0.9812], ["Nb", "2b", 0, 0.4561, 0.5], ["O", "4c", 0.0674, 0.4193, 0.3127], ["O", "4c", 0.1163, 0.2215, 0.0466], ["O", "4c", 0.1226, 0.2214, 0.6814], ["O", "4c", 0.1241, 0.6085, 0.0543], ["O", "4c", 0.1311, 0.6229, 0.6953], ["O", "4c", 0.1905, 0.9215, 0.9527]], "relaxed_in": "r²SCAN", "starting_structure": "a calculated one from the Alexandria database"}, "ground_state": {"method": "r²SCAN", "program": "dft", "energy_above_hull_meV_per_atom": 39, "magnetic_order": "antiferromagnetic"}, "notes_on_the_results": {"notes": ["The unshifted direct gap is under 0.15 eV. The dipoles grow as one over that gap, and a shift doesn't shrink them, so the absorption near the edge can be far too high. So none of the figures in these notes is given as a value.", "Optical spectrum by independent particles, in the DFT code with r²SCAN, without excitons, local fields, phonons or spin–orbit coupling. Every transition is moved up by 0.94 eV, which makes the least direct gap 1.07 eV, as in HSE06. That is also its band gap, to within 0.02 eV.", "The transition across r²SCAN's least direct gap is weak: its Kane energy 2|p|²/m is 0.01 eV, as a mean over polarisations. No transition at that point up to 3.0 eV higher has a mean Kane energy of 1 eV. But absorption is strong just above that gap, from transitions at other k-points, so this one doesn't describe the edge, which is given no Kane energy.", "Averaged over polarisations, absorption reaches 1 per μm (10⁴ cm⁻¹) at 1.07 eV, which is 0.01 eV above the band gap of 1.06 eV, and 10 per μm at 1.15 eV. At 589 nm (2.10 eV) it is 44 per μm.", "The polarisations' onsets lie close together: their spread, from where one reaches 1 per μm to where all do, is 0.02 eV.", "Up to 8 eV, the mean ε₂, smoothed by 0.1 eV, has peaks of 15 at 1.3 eV, 12 at 2.0 eV, 6.7 at 4.2 eV and 4.0 at 6.3 eV.", "With the ions held, the mean permittivity is 12.28 in the static limit, for a long-wave index of 3.50 and a birefringence of 0.626. At 589 nm the mean refractive index is 2.63 (2.99 along b, 2.07 nearly perpendicular to the ab plane and 3.03 at 6° from a), with a birefringence of 0.953. That photon's energy lies above the direct gap, so the index there is the real part of a complex one, and can change fast with the wavelength. The mean index doesn't rise from 656 nm to 486, where it is 3.38 and 1.89, so it has no Abbe number.", "Sunlight (AM1.5G) offers 45.2 mA/cm² above the band gap of 1.06 eV, of which a film 500 nm thick on a mirror, with no reflection at its front, absorbs 44.8. With only the radiative loss of a perfect absorber with that gap, the film's efficiency would be 31.7%.", "The shift exceeds the gap that it corrects, so the strength of the absorption near the edge is uncertain. In a magnet one shift for all transitions is crude, and those within an ion's own shell, which colour many such crystals, are missing. If p, d or f levels of Os form a band edge, spin–orbit coupling mixes them, which can brighten a weak or forbidden transition, though not one that parity forbids.", "HSE06 can hold up moments and open a false gap in a compound of a 4d or 5d metal that is really a metal, as many ruthenates and molybdates are.", "The remaining notes are on the crystal's structure and ground state.", "The crystal's relaxation began in space group R-3m with 18 atoms in the primitive cell, and didn't keep that symmetry.", "Against the structure on which the magnetic orders were first compared, the lowest one's relaxation shifts atoms by up to 0.52 Å.", "Without a U, the gap in r²SCAN of a compound with moments on an open d shell can be several times too narrow."]}, "run_times": {"this_property": ["HSE06 single point with band energies (36 atoms, 15 k-points, bands at 10 k-points, spin-polarised): 4.8 min on 16 vCPUs (Intel Xeon).", "r²SCAN single point with independent-particle optics (36 atoms, 256 k-points, 303 bands, k·p interpolation between the k-points, spin-polarised): 15 min on 16 vCPUs (Intel Xeon).", "r²SCAN single point with independent-particle optics (36 atoms, 256 k-points, 1 k-point for the optics, 82 empty bands, spin-polarised): 7.2 min on 16 vCPUs (Intel Xeon).", "Together these used 7.1 vCPU-hours."]}}